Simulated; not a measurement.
{"step": "cyclo[C(CH3)(SiH3)CHCHCHCH]* → (MeCp)* + SiH3*", "abbreviations": {"MeCp": "methylcyclopentadienyl, C6H7"}, "face": "ScSi(010)", "about": "Part of a network of reactions for the thermal atomic layer deposition of ScSi on itself. The slab was cut from the crystal at rev-vdW-DF2's lattice (a = 3.975, b = 9.870, c = 3.658 Å), and is 7.6 Å thick, with its lowest 50% of atoms held and Sc and Si outermost. In rev-vdW-DF2 it had the lowest surface energy of 26 endings of 9 low-index faces that aren't polar, each in its smallest cell, at chemical potentials midway between those of the film's equilibria with its two neighbouring solids. In rev-vdW-DF2's tests of this slab with Cl, CO and an adatom, a finer k-mesh than the energies' moved an energy of adsorption by up to 0.01 eV (0.6%), a wider cell (where the site was the same) by 0.007 eV (0.3%), and more held layers by 0.02 eV (1.1%), where the percentages are of those energies' mean size. Its low work function can bring the program's warning of density in the vacuum, but 7.5 Å more vacuum moved the energies of HN(CH₃)₂, CH₃ and Br by at most 0.001 eV (0.1% of their binding).", "method": "Plane-wave PAW DFT in our DFT code. rev-vdW-DF2 made the structures and vibrations, from starts that learned potentials proposed, and r²SCAN+rVV10, optB88-vdW and RPBE are single points on those structures. optB88-vdW is close kin to rev-vdW-DF2, so their agreement shows little, and RPBE has no dispersion, so it binds large fragments too weakly. A star marks what is adsorbed. Each fragment is alone in its cell on a clean face, where a film that grows is crowded and rough. Energies are electronic, with no zero-point energy unless they say so. The slab is Sc32Si32, with its lowest 32 atoms held, in a cell of 1.16 nm² by 25 Å, with a dipole correction. Its k-mesh is 2×2 shifted for structures and 3×3 for energies, which are extrapolated from a Gaussian smearing of 0.2 eV. Each energy had a search for lower electronic states. rev-vdW-DF2's also tested for a magnet, and the other methods have spin only where it found one. Wavenumbers are with the slab held still, so by the reduced mass the stretch of a bond to one of its atoms is too low, by up to about half where that atom is much the lighter. Reactants and products are each at their lowest found, and apart, from runs that aren't among those timed here. For a metal complex that any cycle doses, a whole silane, H2, O2, O3 and N2O, that is only among the forms in which it lands from the gas. Free molecules and solids were relaxed in rev-vdW-DF2 too, in cells and meshes of their own, and each method has one cutoff for them and the slab. Atoms count as bonded within 1.22 times the sum of their covalent radii plus 0.1 Å, and hollows of different stacking aren't told apart.", "search": "The learned potential PET-MAD began 18 scans and 40 guesses with the bonds half made, and refined the lowest, which it also tried at 24 other places. Another learned potential climbed from 32 copies of the lowest tops. DFT tried 3 of the lowest paths, and a lower one may exist. Moves between sites and conformers are taken to be faster than the step. One calculator jumped between all these structures, which is the likely cause of any warning on its trajectory's energy.", "known_errors": ["Against 15 barriers of small molecules on Ru, Rh, Ir and NiAl, derived from measurements (three are those of functionals that match molecular beams, one of them RPBE), the mean absolute error was 0.41 eV (46% of the mean size) in rev-vdW-DF2, 0.50 (55%) in r²SCAN+rVV10, 0.35 (39%) in optB88-vdW and 0.16 (18%) in RPBE. On average rev-vdW-DF2 put the 7 from the gas 0.56 eV (77%) too low, the 5 splittings on the surface 0.29 eV (31%) too low and the 3 recombinations 0.28 eV (22%) too high. In rev-vdW-DF2, 29 differences between them of over 0.2 eV (0.87 on average) were 58% off, and 86% had the right sign. So rev-vdW-DF2 missed our pass mark (0.2 eV and 25%, with differences under 50% off and 85% right in sign). RPBE met it. Trends between faces are barely tested. No measured case had a halogen, a precursor or a large ligand, or was on Mo or a silicide.", "A random 162 steps were searched again on PET-MAD alone, about three times as hard and from another seed. In rev-vdW-DF2 its top was over 0.1 eV lower (about 14% of a typical barrier) in 24, and that much higher in 11. Only 10 of the lower ones were converged saddles that lead to the products, and those were at most 0.5 eV lower.", "As a test of the program alone, VASP made r²SCAN+rVV10 single points on the same structures for 1099 steps of smaller fragments without spin. Its barriers differed from our DFT code's by a mean 0.004 eV (0.6% of their mean size), and by at most 0.03."], "outcome": "The top is a saddle that was converged on DFT's forces, with a negative curvature along its mode. DFT relaxations from its two sides gave the structures before and after it. Those could stop at 0.05 eV/Å, so either may be a shelf and no true minimum.", "top_above_the_reactants_eV": {"rev-vdW-DF2": 0.44, "r²SCAN+rVV10": 0.48, "optB88-vdW": 0.45, "RPBE": 0.36, "range": "0.12 eV, 28% of their mean size (0.04 eV without RPBE)"}, "top_above_the_free_molecule_eV": {"rev-vdW-DF2": -1.67, "r²SCAN+rVV10": -1.74, "optB88-vdW": -1.73, "RPBE": -0.38, "range": "1.36 eV, 99% of their mean size (0.07 eV without RPBE)", "signs": "agree"}, "reaction_energy_eV": {"rev-vdW-DF2": -1.2, "r²SCAN+rVV10": -1.26, "optB88-vdW": -1.25, "RPBE": -1.37, "range": "0.17 eV, 13% of their mean size (0.06 eV without RPBE)", "signs": "agree"}, "rates": {"about": "By transition-state theory, at kT/h over the highest in free energy of the top and the two sides, with no tunnelling, diffusion or count of equivalent paths. Where two fragments meet, a constant is per site, and is to be multiplied by both coverages. The adsorbate's atoms vibrate harmonically on a rigid slab, with imaginary modes and those under 50 cm⁻¹ raised to that, which understates the entropy of what is loosely bound.", "°C": [200, 300, 400], "forward": {"rev-vdW-DF2_zero_point_change_to_the_top_eV": -0.03, "rev-vdW-DF2_prefactor_over_the_top_at_300_°C_per_s": "1.9e+13", "log10_rate_constant_per_s": {"rev-vdW-DF2": [8.9, 9.7, 10.3], "r²SCAN+rVV10": [8.4, 9.3, 9.9], "optB88-vdW": [8.8, 9.6, 10.2], "RPBE": [9.7, 10.4, 10.8], "range": [1.3, 1.1, 0.9], "range_without_RPBE": [0.5, 0.4, 0.4]}}, "backward": {"rev-vdW-DF2_zero_point_change_to_the_top_eV": -0.04, "rev-vdW-DF2_prefactor_over_the_top_at_300_°C_per_s": "3.4e+12", "log10_rate_constant_per_s": {"rev-vdW-DF2": [-4.5, -1.5, 0.6], "r²SCAN+rVV10": [-5.5, -2.4, -0.2], "optB88-vdW": [-5.1, -2.0, 0.2], "RPBE": [-5.5, -2.3, -0.1], "range": [1.0, 0.9, 0.8], "range_without_RPBE": [1.0, 0.9, 0.8]}}, "from_the_gas": {"about": "Of an ideal gas that is trapped at every collision, and then either leaves or takes this step, on 15 sites a nm².", "collisions_per_site_and_s_at_10_Pa": [7700.0, 7000.0, 6400.0], "log10_chance_per_collision": {"rev-vdW-DF2": [0.0, 0.0, 0.0], "r²SCAN+rVV10": [0.0, 0.0, 0.0], "optB88-vdW": [0.0, 0.0, 0.0], "RPBE": [-0.8, -1.5, -1.9], "range": [0.8, 1.5, 1.9], "range_without_RPBE": [0.0, 0.0, 0.0]}}}, "in_rev-vdW-DF2": {"apart": {"cyclo[C(CH3)(SiH3)CHCHCHCH]*": "Si to 2 Sc; H to 1 Sc (×2); C to 1 Sc (×2)", "(MeCp)*": "C to 1 Sc (×6)", "SiH3*": "Si to 2 Sc; H to 1 Sc"}, "along_the_path": {"before": {"eV_against_the_top_on_the_structures_mesh": -0.35, "parting_C5–Si6_Å": 1.95, "bonded": "Si to 2 Sc; H to 1 Sc (×2); C to 1 Sc (×4)"}, "top": {"eV_against_the_top_on_the_structures_mesh": 0.0, "parting_C5–Si6_Å": 2.53, "bonded": "Si to 2 Sc and 1 Si; H to 1 Sc (×2); C to 1 Sc (×2)"}, "after": {"eV_against_the_top_on_the_structures_mesh": -0.65, "parting_C5–Si6_Å": 3.95, "bonded": "Si to 4 Sc and 1 Si; H to 2 Sc (×2); C to 1 Sc (×2)"}}, "at_the_top": {"bonds_to_the_slab_Å": {"Si6–Si(s)": [2.6], "Si6–Sc(s)": [2.72, 2.72], "H7–Sc(s)": [1.96], "H8–Sc(s)": [1.96], "C12–Sc(s)": [2.66], "C14–Sc(s)": [2.66]}, "own_bonds_Å": {"C1–C5": 1.52, "Si6–H7": 1.67, "Si6–H8": 1.67, "Si6–H9": 1.5, "C5–C10": 1.44, "C10–C12": 1.4, "C12–C14": 1.44, "C5–C16": 1.44, "C14–C16": 1.4}, "bader_charge_e": -1.22, "bader_charges_e": {"C1": 0.04, "C5": -0.14, "Si6": 1.37, "C10": -0.07, "C12": -0.18, "C14": -0.18, "C16": -0.07}, "work_function_eV": {"clean": 2.93, "with_it": 3.34}, "d_band_centre_of_the_bonded_atoms_when_clean_eV": 1.38, "largest_move_of_a_slab_atom_Å": 0.13, "wavenumbers_cm-1": "177i 38 56 64 99 178 187 216 223 278 306 317 432 553 568 573 623 642 716 746 762 798 808 866 898 962 995 1013 1014 1034 1170 1205 1207 1214 1299 1344 1344 1361 1372 1411 1420 1433 1459 2092 2924 2974 2979 2987 3012 3103 3105", "structure_Å": "C1 0.00 0.00 4.57; H2 -1.09 0.13 4.59; H3 0.40 0.45 5.49; H4 0.22 -1.08 4.60; C5 0.63 0.68 3.36; Si6 -0.72 -0.80 1.82; H7 -1.90 0.38 1.90; H8 0.56 -1.88 1.90; H9 -1.45 -1.60 2.85; C10 0.33 2.04 3.02; H11 -0.62 2.54 3.23; C12 1.47 2.64 2.47; H13 1.63 3.72 2.33; C14 2.53 1.66 2.47; H15 3.59 1.90 2.34; C16 2.02 0.48 3.02; H17 2.59 -0.42 3.24; Si(s) -1.60 -1.75 -0.45; Sc(s) -1.76 0.97 0.04; Sc(s) 1.13 -1.69 0.04; Sc(s) 0.71 3.58 0.10; Sc(s) 3.53 0.99 0.10"}}, "doubts": ["Some of these results are doubtful; see the notes after them."], "notes_on_the_results": {"doubts": ["On PET-MAD the molecule broke as it landed in 13 of 112 tries, so it probably also has a faster way to split than this one."]}, "run_times": ["a search for a fragment's poses with the learned potential PET-MAD (81 atoms): 1,088 s on 16 vCPUs (Intel Xeon).", "a search for a step's saddles with the learned potential PET-MAD (81 atoms): 867 s on 16 vCPUs (Intel Xeon).", "rev-vdW-DF2 search for a saddle and its ends in our DFT code, with the learned potential PET-MAD choosing the steps, 2 runs (81 atoms): 632 to 639 s each on 16 vCPUs (AMD EPYC, Intel Xeon).", "rev-vdW-DF2 relaxation of a slab in our DFT code (64 atoms): 66 s on 16 vCPUs (Intel Xeon).", "rev-vdW-DF2 single point on a slab in our DFT code, with a search for lower electronic states, 3 runs (64 to 81 atoms): 26 to 242 s each on 16 vCPUs (AMD EPYC, Intel Xeon).", "r²SCAN+rVV10 single point on a slab in our DFT code, with a search for lower electronic states, 2 runs (64 to 81 atoms): 99 to 116 s each on 16 vCPUs (AMD EPYC).", "optB88-vdW single point on a slab in our DFT code, with a search for lower electronic states, 2 runs (64 to 81 atoms): 34 to 160 s each on 16 vCPUs (AMD EPYC, Intel Xeon).", "RPBE single point on a slab in our DFT code, with a search for lower electronic states, 2 runs (64 to 81 atoms): 48 to 51 s each on 16 vCPUs (AMD EPYC, Intel Xeon).", "searches for saddles and their ends with a learned potential, and not DFT (81 atoms): 27 s on one shared H100.", "rev-vdW-DF2 force constants of an adsorbate by finite differences in our DFT code, 3 runs (81 atoms): 405 to 749 s each on 16 vCPUs (AMD EPYC, Intel Xeon)."]}